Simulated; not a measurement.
{"formula": "Sr4IrGa3", "space_group": "Pmm2", "property": "plasma frequency and Fermi velocity", "method": {"name": "r²SCAN", "program": "The DFT code and BoltzTraP2 26.3.1", "known_error": "In our tests on 28 metals, its plasma frequencies missed the measured ones by 13% in the median and were mostly too high, most of all in the magnets Fe and FeSn, at 1.7 and 2.6 times the measured."}, "notes": ["BoltzTraP2 interpolated the bands from 403 irreducible k-points. The sums over the Fermi surface are at 300 K, without spin–orbit coupling. The plasma frequency is Drude's, unscreened. All electrons are taken to have one mean free path λ, which isn't calculated. Correlations that make electrons heavier are left out."], "structure": {"cell": {"a": 4.381, "b": 4.707, "c": 11.506}, "sites": [["Sr", "1a", 0, 0, 0], ["Sr", "1b", 0, 0.5, 0.4751], ["Sr", "1c", 0.5, 0, 0.7043], ["Sr", "1d", 0.5, 0.5, 0.202], ["Ir", "1a", 0, 0, 0.2945], ["Ga", "1b", 0, 0.5, 0.7886], ["Ga", "1c", 0.5, 0, 0.3928], ["Ga", "1d", 0.5, 0.5, 0.9059]], "relaxed_in": "r²SCAN", "starting_structure": "a calculated one from the Alexandria database"}, "values": {"plasma_frequency_eV": 2.55, "rms_fermi_velocity_1e5_m_per_s": 3.52, "resistivity_times_mean_free_path_1e-16_ohm_m2": 28.1, "lowest_plasma_frequency_eV": 2.04, "highest_plasma_frequency_eV": 3.01, "resistivity_times_mean_free_path_along_best_axis_1e-16_ohm_m2": 21.8, "resistivity_times_mean_free_path_along_worst_axis_1e-16_ohm_m2": 42.2}, "ground_state": {"method": "r²SCAN", "program": "dft", "energy_above_hull_meV_per_atom": 36, "magnetic_order": "none"}, "notes_on_the_results": {"notes": ["The plasma frequency is 3.01 eV along a, 2.51 along b and 2.04 along c, with a root mean square of 2.55. On their own k-mesh, these sums have 0.60 states per eV and atom at the Fermi level.", "The resistivity times λ is 21.8 × 10⁻¹⁶ Ω m² along a, 26.9 along b and 42.2 along c, with a harmonic mean of 28.1."]}, "run_times": {"this_property": ["r²SCAN single point with band energies (8 atoms, 196 k-points, bands at 64 k-points): 37 s on 4 vCPUs (AMD EPYC).", "r²SCAN single point with band energies, 4 runs (8 atoms, 196 k-points): from 14 s (bands at 168 k-points) to 21 s (bands at 320 k-points) on 16 vCPUs (AMD EPYC), summing to 71 s.", "BoltzTraP2, band interpolation and Boltzmann transport, 3 runs (8 atoms, 7 bands): from 3 s (64 irreducible k-points) to 4 s (403 irreducible k-points) on 4 vCPUs (AMD EPYC), summing to 10 s.", "Together these used 22 vCPU-minutes."]}}